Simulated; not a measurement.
{"formula": "TiNiGa", "space_group": "P6_3/mmc", "property": "altermagnetism and spin splitting", "method": {"name": "r²SCAN", "program": "dft", "known_error": "Its classing of a given order agreed with a second analysis for all 137 antiferromagnets in our tests, so it is as sure as the calculated order and structure."}, "notes": ["In the calculated order, spins are opposed in half of the Ti–Ti pairs at 2.71 Å. The real crystal's pattern can be another.", "The remaining notes are on the crystal's structure and ground state.", "r²SCAN can give a metal moments that are too large, or that the real one lacks, and can choose the wrong order."], "caution": "The crystal's structure or ground state is in some doubt; see the notes after the results.", "values": {"is_altermagnet": false, "largest_spin_moment_within_a_sphere_μB": 0.37}, "structure": {"cell": {"a": 4.167, "c": 5.419}, "sites": [["Ti", "2a", 0, 0, 0], ["Ni", "2c", "1/3", "2/3", 0.25], ["Ga", "2d", "1/3", "2/3", 0.75]], "relaxed_in": "r²SCAN", "starting_structure": "a calculated one from the Alexandria database"}, "ground_state": {"method": "r²SCAN", "program": "dft", "energy_above_hull_meV_per_atom": 29, "magnetic_order": "antiferromagnetic"}, "notes_on_the_results": {"notes": ["It isn't an altermagnet, since a translation takes one spin's atoms to the other's, which makes the two spins' bands the same at every k-point. None of the orders that were searched is one.", "The remaining notes are on the crystal's structure and ground state.", "The crystal lies 29 meV per atom above another structure of this formula, a measured one (COD 1522447) in space group P-62m.", "In its magnetic order, a distortion shifts atoms by up to 0.02 Å, which is averaged out in the structure that is given."]}}